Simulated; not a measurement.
{"material": "amorphous Ga₀.₆Ta₀.₄O₁.₉ on 4H-SiC", "family": "amorphous insulators on GaN and silicon carbide", "design": {"channel": "4H-SiC", "host": "Ga", "guest": "Ta", "share": 0.4, "nitrogen": 0}, "what": "one cell of amorphous Ga₀.₆Ta₀.₄O₁.₉", "formula": "Ga23Ta15O72", "method": "Quenched from the melt with the learned potential PET-MAD, which also gave the vibrations, and relaxed with its cell in r²SCAN (our DFT code). The gap with vibrations is from one snapshot, so its difference from the gap at rest is noisy. A gap is at Γ. It passes over one filled level for every 20 anions, and up to as many empty ones that are spread over fewer than ten atoms. The optical permittivity is from r²SCAN in VASP.", "check_against_measurements": {"summary": "Barriers for holes were compared with 18 photoemission values from three groups, mostly of simple oxides on GaN. A change of insulator within one group's values was 0.63 eV off, against 1.03 eV for predicting no change, but among the metal oxides alone it was hardly better than predicting no change. Barriers for electrons failed the same check (1.6 eV off, no better than no change), and oxynitrides, the interface's own dipole and the other properties are unchecked.", "properties": {"barrier for holes": {"bar": "missed, with an error in a change of 0.63 eV, where 0.5 was allowed and predicting no change gives 1.03", "least_change_taken_as_resolved": "0.65 eV"}}, "failed": {"barrier for electrons": "an error in a change of 1.63 eV, against a bar of 0.50 and 1.60 for predicting no change"}}, "known_limit": "Against 12 measured cases on GaN and SiC, ten of this method's conduction edges were within about 0.8 eV, as often high as low. MgO's was about 3 eV too low, and that of an oxide of Al and Ti 1.5 eV too high. So a change in the barrier for electrons between insulators was no better than predicting none.", "caveats": ["By our own rule, a cell is partly crystallised if its cations' strongest Bragg peak is over half a perfect crystal's. Glassy ones have 0.15 to 0.4 of it, and some lie between.", "The hybrid's gaps of these glasses can miss those of real films by about 2 eV either way. Silica's is 9.9 eV against a measured 8.9 (Afanas'ev and Stesmans, 2000), and MgO's barriers on GaN are 2.3 eV for holes and 0.1 for electrons, against a measured 1.2 and 2.8 (Supardan and colleagues, 2019)."], "quench_ps": 13.8, "partly_crystallised": false, "density_g_cm3": 5.851, "optical_permittivity_zz": 3.477, "gap_ev": {"r2scan": 3.895, "hse06": 5.035, "dielectric_dependent_pbe0": 6.16, "dielectric_dependent_pbe0_with_vibrations": 5.959}, "cations": {"Ga": {"anions_around": 4.261, "median_bond_angstrom": 1.866}, "Ta": {"anions_around": 5.333, "median_bond_angstrom": 1.935}}, "largest_force_left_ev_angstrom": 0.045, "structure_from_learned_potential": {"lattice_angstrom": [[11.574, 0.0, 0.0], [0.0, 11.574, 0.0], [0.0, 0.0, 11.574]], "sites_fractional": [["Ta", 0.5331, 0.6899, 0.1307], ["O", 0.9943, 0.9743, 0.8205], ["O", 0.1579, 0.8839, 0.6159], ["Ta", 0.286, 0.1831, 0.1695], ["Ga", 0.0796, 0.794, 0.1236], ["Ta", 0.9621, 0.6072, 0.3463], ["O", 0.7582, 0.3288, 0.0291], ["Ga", 0.8761, 0.3794, 0.1419], ["Ga", 0.1967, 0.7168, 0.358], ["O", 0.0721, 0.686, 0.2469], ["Ga", 0.2952, 0.4834, 0.2358], ["O", 0.3051, 0.7363, 0.2373], ["O", 0.6423, 0.7863, 0.0642], ["Ga", 0.747, 0.1732, 0.9801], ["Ga", 0.5348, 0.0287, 0.848], ["Ga", 0.3653, 0.2725, 0.8974], ["O", 0.7267, 0.6148, 0.8601], ["O", 0.3048, 0.9327, 0.0686], ["Ga", 0.1278, 0.9798, 0.7352], ["O", 0.9232, 0.4947, 0.2425], ["O", 0.4062, 0.6955, 0.0299], ["O", 0.7858, 0.1188, 0.8384], ["O", 0.2611, 0.8671, 0.4015], ["Ta", 0.3304, 0.8975, 0.2259], ["O", 0.1552, 0.1023, 0.413], ["O", 0.248, 0.2763, 0.6802], ["Ga", 0.9856, 0.3544, 0.5313], ["O", 0.0647, 0.7017, 0.4654], ["O", 0.9761, 0.946, 0.4579], ["O", 0.5685, 0.0201, 0.6897], ["O", 0.439, 0.6521, 0.5034], ["O", 0.5604, 0.1603, 0.5157], ["O", 0.9534, 0.6604, 0.8155], ["O", 0.4412, 0.5459, 0.2401], ["Ta", 0.8442, 0.9868, 0.7675], ["Ta", 0.6235, 0.0023, 0.524], ["O", 0.2684, 0.3256, 0.2398], ["O", 0.3812, 0.8215, 0.6523], ["O", 0.3912, 0.4445, 0.4574], ["O", 0.1472, 0.1335, 0.109], ["Ga", 0.494, 0.3021, 0.4705], ["O", 0.0957, 0.1252, 0.666], ["O", 0.0208, 0.3297, 0.0875], ["O", 0.3808, 0.2144, 0.0459], ["Ta", 0.8031, 0.1177, 0.2521], ["Ta", 0.8202, 0.7186, 0.7583], ["O", 0.0184, 0.1956, 0.885], ["O", 0.792, 0.6431, 0.6246], ["O", 0.7953, 0.0364, 0.6185], ["O", 0.9499, 0.7574, 0.0502], ["Ga", 0.1383, 0.4073, 0.015], ["O", 0.9285, 0.2223, 0.4823], ["O", 0.9146, 0.4904, 0.4796], ["Ga", 0.0734, 0.9918, 0.3376], ["O", 0.8703, 0.5122, 0.017], ["O", 0.5795, 0.6947, 0.2953], ["Ta", 0.3202, 0.847, 0.9265], ["O", 0.6875, 0.0261, 0.1879], ["O", 0.3444, 0.0637, 0.2629], ["O", 0.746, 0.0736, 0.4061], ["O", 0.7527, 0.8641, 0.822], ["O", 0.696, 0.8589, 0.49], ["O", 0.2066, 0.5489, 0.3576], ["Ga", 0.8869, 0.0763, 0.4945], ["O", 0.3514, 0.2311, 0.4466], ["O", 0.8433, 0.7078, 0.3436], ["O", 0.0059, 0.3626, 0.6913], ["O", 0.432, 0.4034, 0.8504], ["O", 0.1084, 0.5434, 0.9401], ["Ga", 0.6052, 0.9408, 0.0862], ["Ga", 0.2579, 0.6164, 0.9732], ["Ga", 0.2418, 0.4742, 0.4976], ["Ta", 0.3745, 0.6635, 0.6623], ["O", 0.6121, 0.5527, 0.0722], ["O", 0.1428, 0.349, 0.4897], ["Ga", 0.3295, 0.9181, 0.5376], ["Ta", 0.5121, 0.5478, 0.3924], ["O", 0.4878, 0.8748, 0.1845], ["Ga", 0.9758, 0.6285, 0.9685], ["O", 0.2454, 0.576, 0.6178], ["Ga", 0.7665, 0.5102, 0.5458], ["O", 0.2436, 0.9523, 0.8382], ["O", 0.4346, 0.1513, 0.8151], ["O", 0.2063, 0.3139, 0.9017], ["Ga", 0.6965, 0.7372, 0.3983], ["O", 0.4748, 0.8967, 0.9085], ["O", 0.8062, 0.2771, 0.2453], ["Ga", 0.023, 0.8267, 0.5563], ["O", 0.3129, 0.6915, 0.8322], ["O", 0.5835, 0.3984, 0.3863], ["O", 0.6171, 0.0664, 0.98], ["O", 0.5078, 0.58, 0.7128], ["O", 0.3208, 0.0677, 0.603], ["O", 0.952, 0.0674, 0.2713], ["O", 0.1381, 0.9083, 0.2196], ["Ta", 0.2234, 0.1921, 0.5265], ["O", 0.8656, 0.1218, 0.0758], ["O", 0.2613, 0.4919, 0.0802], ["O", 0.6788, 0.4163, 0.6286], ["Ga", 0.0114, 0.1725, 0.0393], ["Ta", 0.1046, 0.2617, 0.7649], ["Ga", 0.4562, 0.1461, 0.653], ["O", 0.4744, 0.3108, 0.6384], ["O", 0.4839, 0.9467, 0.4747], ["O", 0.9073, 0.8364, 0.6652], ["Ta", 0.7153, 0.491, 0.9639], ["O", 0.1872, 0.7586, 0.0073], ["O", 0.6678, 0.5885, 0.4502], ["O", 0.6557, 0.3877, 0.8527], ["Ta", 0.5487, 0.4233, 0.733]]}, "structure_after_r2scan": {"lattice_angstrom": [[11.666, -0.184, 0.42], [-0.184, 11.441, -0.25], [0.42, -0.25, 11.654]], "sites_fractional": [["Ta", 0.5348, 0.6845, 0.1311], ["O", 0.9835, 0.9855, 0.8224], ["O", 0.1544, 0.8952, 0.6096], ["Ta", 0.2782, 0.181, 0.1661], ["Ga", 0.0865, 0.7767, 0.1304], ["Ta", 0.9542, 0.6071, 0.3442], ["O", 0.7523, 0.325, 0.0337], ["Ga", 0.8647, 0.3798, 0.1405], ["Ga", 0.199, 0.7119, 0.3561], ["O", 0.08, 0.6609, 0.243], ["Ga", 0.2986, 0.4813, 0.2319], ["O", 0.3015, 0.731, 0.2244], ["O", 0.643, 0.7847, 0.0561], ["Ga", 0.7437, 0.1667, 0.9889], ["Ga", 0.5324, 0.0373, 0.8529], ["Ga", 0.3625, 0.2823, 0.9035], ["O", 0.7317, 0.6063, 0.8577], ["O", 0.3086, 0.9331, 0.0657], ["Ga", 0.1216, 0.9871, 0.7376], ["O", 0.8917, 0.5055, 0.2386], ["O", 0.4213, 0.6619, 0.0295], ["O", 0.7738, 0.117, 0.8414], ["O", 0.2724, 0.8613, 0.399], ["Ta", 0.3269, 0.8958, 0.2213], ["O", 0.1546, 0.1045, 0.4137], ["O", 0.2429, 0.2931, 0.6732], ["Ga", 0.9903, 0.3589, 0.5336], ["O", 0.0618, 0.7057, 0.4581], ["O", 0.9728, 0.9508, 0.4565], ["O", 0.5641, 0.0223, 0.6921], ["O", 0.4556, 0.6544, 0.5039], ["O", 0.5633, 0.1634, 0.5225], ["O", 0.96, 0.6672, 0.8129], ["O", 0.4469, 0.5393, 0.2418], ["Ta", 0.8392, 0.9859, 0.7651], ["Ta", 0.6204, 0.0013, 0.5282], ["O", 0.2639, 0.3229, 0.2453], ["O", 0.3689, 0.826, 0.6527], ["O", 0.3995, 0.444, 0.465], ["O", 0.1412, 0.1343, 0.1034], ["Ga", 0.4985, 0.3011, 0.477], ["O", 0.0941, 0.1321, 0.6701], ["O", 0.0148, 0.3322, 0.0975], ["O", 0.3784, 0.2219, 0.0456], ["Ta", 0.8041, 0.114, 0.2521], ["Ta", 0.826, 0.7144, 0.7612], ["O", 0.0076, 0.2128, 0.8885], ["O", 0.7999, 0.6401, 0.6248], ["O", 0.7919, 0.0361, 0.6224], ["O", 0.961, 0.745, 0.0567], ["Ga", 0.1331, 0.4081, 0.0171], ["O", 0.9245, 0.2277, 0.4827], ["O", 0.9191, 0.4882, 0.4732], ["Ga", 0.0674, 0.0001, 0.3323], ["O", 0.8778, 0.5027, 0.998], ["O", 0.5902, 0.6905, 0.2926], ["Ta", 0.3086, 0.854, 0.9148], ["O", 0.6837, 0.0255, 0.1922], ["O", 0.3361, 0.0657, 0.2556], ["O", 0.748, 0.0686, 0.4086], ["O", 0.7509, 0.8591, 0.8248], ["O", 0.6888, 0.8553, 0.4966], ["O", 0.2224, 0.5497, 0.3646], ["Ga", 0.8813, 0.0799, 0.4962], ["O", 0.3594, 0.2272, 0.4443], ["O", 0.854, 0.7248, 0.3484], ["O", 0.0051, 0.37, 0.6925], ["O", 0.4235, 0.4215, 0.8615], ["O", 0.1209, 0.5382, 0.9333], ["Ga", 0.6069, 0.938, 0.0887], ["Ga", 0.2773, 0.6083, 0.9733], ["Ga", 0.2486, 0.4753, 0.4992], ["Ta", 0.3816, 0.6669, 0.6591], ["O", 0.6267, 0.5506, 0.0779], ["O", 0.1478, 0.3482, 0.4884], ["Ga", 0.3251, 0.9188, 0.5382], ["Ta", 0.5214, 0.5424, 0.3877], ["O", 0.485, 0.8684, 0.183], ["Ga", 0.9869, 0.6226, 0.957], ["O", 0.2508, 0.582, 0.6202], ["Ga", 0.7652, 0.5093, 0.5396], ["O", 0.2249, 0.957, 0.8423], ["O", 0.4356, 0.1587, 0.8205], ["O", 0.2047, 0.3087, 0.9026], ["Ga", 0.7005, 0.737, 0.3944], ["O", 0.4633, 0.8981, 0.8894], ["O", 0.8022, 0.2736, 0.2481], ["Ga", 0.0228, 0.8355, 0.5482], ["O", 0.321, 0.6937, 0.8334], ["O", 0.588, 0.3916, 0.3807], ["O", 0.6072, 0.0635, 0.989], ["O", 0.5099, 0.5841, 0.7117], ["O", 0.3178, 0.0746, 0.6069], ["O", 0.953, 0.0673, 0.2637], ["O", 0.1381, 0.8971, 0.2281], ["Ta", 0.2267, 0.194, 0.5265], ["O", 0.8624, 0.1167, 0.0737], ["O", 0.2543, 0.4886, 0.0845], ["O", 0.6779, 0.4165, 0.6285], ["Ga", 0.01, 0.1738, 0.0381], ["Ta", 0.1001, 0.2747, 0.7653], ["Ga", 0.4544, 0.1481, 0.6584], ["O", 0.4699, 0.3169, 0.6466], ["O", 0.4832, 0.9474, 0.4781], ["O", 0.9092, 0.8398, 0.6645], ["Ta", 0.7212, 0.4829, 0.9604], ["O", 0.1998, 0.7496, 0.0116], ["O", 0.6773, 0.585, 0.4433], ["O", 0.6453, 0.3816, 0.8553], ["Ta", 0.5475, 0.4299, 0.7398]]}, "run_times": ["r²SCAN and HSE06 on the channel's crystal in our DFT code (8 atoms): 8 s on 16 vCPUs (Intel Xeon).", "melt, quench and vibrations of the glass with PET-MAD, 6 runs (110 atoms): 1,133 to 1,298 s each on 4 vCPUs (Intel Xeon).", "r²SCAN relaxation of the glass in our DFT code, 6 runs (110 atoms): 248 to 396 s each on 16 vCPUs (AMD EPYC, Intel Xeon).", "levels of the glass in our DFT code, once with HSE06 and twice with dielectric-dependent PBE0, 6 runs (110 atoms): 344 to 570 s each on 16 vCPUs (AMD EPYC).", "melt and quench of the insulator on the channel with PET-MAD, 10 runs (284 atoms): 977 to 1,609 s each on 16 vCPUs (AMD EPYC, Intel Xeon).", "r²SCAN relaxation of the stack in our DFT code, 10 runs (380 atoms): 268 to 787 s each on 16 vCPUs (Intel Xeon)."]}